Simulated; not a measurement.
{"material": "amorphous Sm₀.₉Zr₀.₁O₁.₅₅ on 4H-SiC", "family": "amorphous insulators on GaN and silicon carbide", "design": {"channel": "4H-SiC", "host": "Sm", "guest": "Zr", "share": 0.1, "nitrogen": 0}, "what": "one periodic stack of partly crystallised Sm₀.₉Zr₀.₁O₁.₅₅ and 4H-SiC(0001), with two interfaces", "formula": "Sm32Zr3C120H24O66Si120", "method": "Quenched from the melt with the learned potential PET-MAD, and partly relaxed in r²SCAN (our DFT code) with the channel's inner planes held. The barriers use this stack's line-up, HSE06 edges for the channel, and dielectric-dependent PBE0 edges for the vibrating glass. The channel is two mirrored halves, whose backs are capped with hydrogen and face each other across a gap.", "check_against_measurements": {"summary": "Barriers for holes were compared with 18 photoemission values from three groups, mostly of simple oxides on GaN. A change of insulator within one group's values was 0.63 eV off, against 1.03 eV for predicting no change, but among the metal oxides alone it was hardly better than predicting no change. Barriers for electrons failed the same check (1.6 eV off, no better than no change), and oxynitrides, the interface's own dipole and the other properties are unchecked.", "properties": {"barrier for holes": {"bar": "missed, with an error in a change of 0.63 eV, where 0.5 was allowed and predicting no change gives 1.03", "least_change_taken_as_resolved": "0.65 eV"}}, "failed": {"barrier for electrons": "an error in a change of 1.63 eV, against a bar of 0.50 and 1.60 for predicting no change"}}, "known_limit": "Against 12 measured cases on GaN and SiC, ten of this method's conduction edges were within about 0.8 eV, as often high as low. MgO's was about 3 eV too low, and that of an oxide of Al and Ti 1.5 eV too high. So a change in the barrier for electrons between insulators was no better than predicting none. Where our DFT code holds a lanthanide's 4f shell in the core, it uses pslibrary's PAW files with an added f projector. That projector was set by agreement with VASP, so a repeat in VASP isn't wholly independent.", "caveats": ["The learned potential treated Sm as Y. DFT has Sm with its 4f shell in the core, so the edges leave out any 4f levels.", "By our own rule, a cell is partly crystallised if its cations' strongest Bragg peak is over half a perfect crystal's. Glassy ones have 0.15 to 0.4 of it, and some lie between.", "The hybrid's gaps of these glasses can miss those of real films by about 2 eV either way. Silica's is 9.9 eV against a measured 8.9 (Afanas'ev and Stesmans, 2000), and MgO's barriers on GaN are 2.3 eV for holes and 0.1 for electrons, against a measured 1.2 and 2.8 (Supardan and colleagues, 2019)."], "caution": "Some of these results are doubtful; see the notes after them.", "quench_ps": 13.8, "partly_crystallised": true, "strongest_bragg_peak_of_the_cations": 0.793, "barriers_ev": {"electrons": -0.371, "holes": 2.507}, "r2scan_gap_at_one_k_point_ev": 2.564, "largest_force_left_ev_angstrom": 0.04, "structure_from_learned_potential": {"lattice_angstrom": [[9.228, 5.328, 0.0], [-9.228, 5.328, 0.0], [0.0, 0.0, 44.477]], "sites_fractional": [["Si", 0.006, 0.5059, 0.6162], ["Si", 0.167, 0.8364, 0.6175], ["Si", 0.0026, 0.0057, 0.6178], ["Si", 0.1668, 0.3361, 0.6176], ["Si", 0.3396, 0.6657, 0.6148], ["Si", 0.3327, 0.1676, 0.6162], ["Si", 0.5025, 0.4984, 0.6167], ["Si", 0.6688, 0.8362, 0.6149], ["Si", 0.5014, 0.9982, 0.6161], ["Si", 0.6653, 0.329, 0.6156], ["Si", 0.8303, 0.6631, 0.6182], ["Si", 0.8355, 0.1708, 0.6159], ["C", 0.1721, 0.6718, 0.6024], ["C", 0.3337, 0.0005, 0.6027], ["C", 0.1668, 0.1691, 0.6025], ["C", 0.3353, 0.4974, 0.6021], ["C", 0.502, 0.8338, 0.601], ["C", 0.5006, 0.3327, 0.602], ["C", 0.6679, 0.6666, 0.6025], ["C", 0.8368, 0.0036, 0.6023], ["C", 0.667, 0.1651, 0.6016], ["C", 0.8342, 0.4999, 0.603], ["C", 0.998, 0.8336, 0.6041], ["C", 0.0024, 0.3372, 0.6022], ["Si", 0.1677, 0.6679, 0.5597], ["Si", 0.3331, 0.9998, 0.5599], ["Si", 0.1664, 0.1671, 0.5599], ["Si", 0.3335, 0.4989, 0.5596], ["Si", 0.5002, 0.8335, 0.5591], ["Si", 0.4998, 0.3332, 0.5596], ["Si", 0.667, 0.6664, 0.5598], ["Si", 0.8344, 0.0009, 0.5597], ["Si", 0.6666, 0.1663, 0.5594], ["Si", 0.8334, 0.5002, 0.56], ["Si", 0.9993, 0.8333, 0.5605], ["Si", 0.0005, 0.334, 0.5598], ["C", 0.1667, 0.5, 0.5455], ["C", 0.3333, 0.8333, 0.5455], ["C", 0.1667, 1.0, 0.5455], ["C", 0.3333, 0.3333, 0.5455], ["C", 0.5, 0.6667, 0.5455], ["C", 0.5, 0.1667, 0.5455], ["C", 0.6667, 0.5, 0.5455], ["C", 0.8333, 0.8333, 0.5455], ["C", 0.6667, 1.0, 0.5455], ["C", 0.8333, 0.3333, 0.5455], ["C", 0.0, 0.6667, 0.5455], ["C", 0.0, 0.1667, 0.5455], ["Si", 0.1667, 0.5, 0.5029], ["Si", 0.3333, 0.8333, 0.5029], ["Si", 0.1667, 1.0, 0.5029], ["Si", 0.3333, 0.3333, 0.5029], ["Si", 0.5, 0.6667, 0.5029], ["Si", 0.5, 0.1667, 0.5029], ["Si", 0.6667, 0.5, 0.5029], ["Si", 0.8333, 0.8333, 0.5029], ["Si", 0.6667, 1.0, 0.5029], ["Si", 0.8333, 0.3333, 0.5029], ["Si", 0.0, 0.6667, 0.5029], ["Si", 0.0, 0.1667, 0.5029], ["C", 0.1667, 0.6667, 0.4887], ["C", 0.3333, 0.0, 0.4887], ["C", 0.1667, 0.1667, 0.4887], ["C", 0.3333, 0.5, 0.4887], ["C", 0.5, 0.8333, 0.4887], ["C", 0.5, 0.3333, 0.4887], ["C", 0.6667, 0.6667, 0.4887], ["C", 0.8333, 0.0, 0.4887], ["C", 0.6667, 0.1667, 0.4887], ["C", 0.8333, 0.5, 0.4887], ["C", 0.0, 0.8333, 0.4887], ["C", 0.0, 0.3333, 0.4887], ["Si", 0.1667, 0.6667, 0.4463], ["Si", 0.3333, 0.0, 0.4463], ["Si", 0.1667, 0.1667, 0.4463], ["Si", 0.3333, 0.5, 0.4463], ["Si", 0.5, 0.8333, 0.4463], ["Si", 0.5, 0.3333, 0.4463], ["Si", 0.6667, 0.6667, 0.4463], ["Si", 0.8333, 0.0, 0.4463], ["Si", 0.6667, 0.1667, 0.4463], ["Si", 0.8333, 0.5, 0.4463], ["Si", 0.0, 0.8333, 0.4463], ["Si", 0.0, 0.3333, 0.4463], ["C", 1.0, 0.5, 0.4323], ["C", 0.1667, 0.8333, 0.4323], ["C", 0.0, 0.0, 0.4323], ["C", 0.1667, 0.3333, 0.4323], ["C", 0.3333, 0.6667, 0.4323], ["C", 0.3333, 0.1667, 0.4323], ["C", 0.5, 0.5, 0.4323], ["C", 0.6667, 0.8333, 0.4323], ["C", 0.5, 1.0, 0.4323], ["C", 0.6667, 0.3333, 0.4323], ["C", 0.8333, 0.6667, 0.4323], ["C", 0.8333, 0.1667, 0.4323], ["Si", 1.0, 0.5, 0.3897], ["Si", 0.1667, 0.8333, 0.3897], ["Si", 0.0, 0.0, 0.3897], ["Si", 0.1667, 0.3333, 0.3897], ["Si", 0.3333, 0.6667, 0.3897], ["Si", 0.3333, 0.1667, 0.3897], ["Si", 0.5, 0.5, 0.3897], ["Si", 0.6667, 0.8333, 0.3897], ["Si", 0.5, 1.0, 0.3897], ["Si", 0.6667, 0.3333, 0.3897], ["Si", 0.8333, 0.6667, 0.3897], ["Si", 0.8333, 0.1667, 0.3897], ["C", 0.1667, 0.6667, 0.3755], ["C", 0.3333, 0.0, 0.3755], ["C", 0.1667, 0.1667, 0.3755], ["C", 0.3333, 0.5, 0.3755], ["C", 0.5, 0.8333, 0.3755], ["C", 0.5, 0.3333, 0.3755], ["C", 0.6667, 0.6667, 0.3755], ["C", 0.8333, 0.0, 0.3755], ["C", 0.6667, 0.1667, 0.3755], ["C", 0.8333, 0.5, 0.3755], ["C", 0.0, 0.8333, 0.3755], ["C", 0.0, 0.3333, 0.3755], ["H", 0.1667, 0.6667, 0.3515], ["H", 0.3333, 0.0, 0.3515], ["H", 0.1667, 0.1667, 0.3515], ["H", 0.3333, 0.5, 0.3515], ["H", 0.5, 0.8333, 0.3515], ["H", 0.5, 0.3333, 0.3515], ["H", 0.6667, 0.6667, 0.3515], ["H", 0.8333, 0.0, 0.3515], ["H", 0.6667, 0.1667, 0.3515], ["H", 0.8333, 0.5, 0.3515], ["H", 0.0, 0.8333, 0.3515], ["H", 0.0, 0.3333, 0.3515], ["Si", 0.005, 0.5067, 0.9994], ["Si", 0.164, 0.8338, 0.9987], ["Si", 0.0004, 0.0027, 0.9992], ["Si", 0.1643, 0.3361, 0.9986], ["Si", 0.335, 0.6692, 0.0004], ["Si", 0.3317, 0.171, 0.9997], ["Si", 0.5025, 0.5002, 0.9994], ["Si", 0.6651, 0.8326, 0.9993], ["Si", 0.5007, 0.0015, 0.9997], ["Si", 0.664, 0.3319, 0.0006], ["Si", 0.8349, 0.6674, 0.0006], ["Si", 0.8341, 0.175, 0.0004], ["C", 0.1693, 0.6715, 0.0142], ["C", 0.3322, 0.0017, 0.0127], ["C", 0.1647, 0.1692, 0.0136], ["C", 0.3344, 0.5005, 0.0131], ["C", 0.5012, 0.8355, 0.0142], ["C", 0.4992, 0.3343, 0.0145], ["C", 0.6675, 0.6677, 0.0139], ["C", 0.8328, 0.0028, 0.0126], ["C", 0.665, 0.1672, 0.0147], ["C", 0.8336, 0.4999, 0.0138], ["C", 0.9999, 0.8359, 0.0138], ["C", 0.0016, 0.3383, 0.0142], ["Si", 0.1671, 0.6676, 0.0565], ["Si", 0.333, 0.0001, 0.056], ["Si", 0.1661, 0.1672, 0.0563], ["Si", 0.3333, 0.4997, 0.0561], ["Si", 0.5003, 0.8338, 0.0566], ["Si", 0.4997, 0.3335, 0.0567], ["Si", 0.6666, 0.6668, 0.0565], ["Si", 0.8333, 0.0004, 0.056], ["Si", 0.6662, 0.1667, 0.0568], ["Si", 0.8334, 0.4998, 0.0564], ["Si", 0.0002, 0.834, 0.0564], ["Si", 0.0005, 0.3344, 0.0565], ["C", 0.1667, 0.5, 0.0706], ["C", 0.3333, 0.8333, 0.0706], ["C", 0.1667, 1.0, 0.0706], ["C", 0.3333, 0.3333, 0.0706], ["C", 0.5, 0.6667, 0.0706], ["C", 0.5, 0.1667, 0.0706], ["C", 0.6667, 0.5, 0.0706], ["C", 0.8333, 0.8333, 0.0706], ["C", 0.6667, 1.0, 0.0706], ["C", 0.8333, 0.3333, 0.0706], ["C", 0.0, 0.6667, 0.0706], ["C", 0.0, 0.1667, 0.0706], ["Si", 0.1667, 0.5, 0.1132], ["Si", 0.3333, 0.8333, 0.1132], ["Si", 0.1667, 1.0, 0.1132], ["Si", 0.3333, 0.3333, 0.1132], ["Si", 0.5, 0.6667, 0.1132], ["Si", 0.5, 0.1667, 0.1132], ["Si", 0.6667, 0.5, 0.1132], ["Si", 0.8333, 0.8333, 0.1132], ["Si", 0.6667, 1.0, 0.1132], ["Si", 0.8333, 0.3333, 0.1132], ["Si", 0.0, 0.6667, 0.1132], ["Si", 0.0, 0.1667, 0.1132], ["C", 0.1667, 0.6667, 0.1274], ["C", 0.3333, 0.0, 0.1274], ["C", 0.1667, 0.1667, 0.1274], ["C", 0.3333, 0.5, 0.1274], ["C", 0.5, 0.8333, 0.1274], ["C", 0.5, 0.3333, 0.1274], ["C", 0.6667, 0.6667, 0.1274], ["C", 0.8333, 0.0, 0.1274], ["C", 0.6667, 0.1667, 0.1274], ["C", 0.8333, 0.5, 0.1274], ["C", 0.0, 0.8333, 0.1274], ["C", 0.0, 0.3333, 0.1274], ["Si", 0.1667, 0.6667, 0.1698], ["Si", 0.3333, 0.0, 0.1698], ["Si", 0.1667, 0.1667, 0.1698], ["Si", 0.3333, 0.5, 0.1698], ["Si", 0.5, 0.8333, 0.1698], ["Si", 0.5, 0.3333, 0.1698], ["Si", 0.6667, 0.6667, 0.1698], ["Si", 0.8333, 0.0, 0.1698], ["Si", 0.6667, 0.1667, 0.1698], ["Si", 0.8333, 0.5, 0.1698], ["Si", 0.0, 0.8333, 0.1698], ["Si", 0.0, 0.3333, 0.1698], ["C", 1.0, 0.5, 0.1839], ["C", 0.1667, 0.8333, 0.1839], ["C", 0.0, 0.0, 0.1839], ["C", 0.1667, 0.3333, 0.1839], ["C", 0.3333, 0.6667, 0.1839], ["C", 0.3333, 0.1667, 0.1839], ["C", 0.5, 0.5, 0.1839], ["C", 0.6667, 0.8333, 0.1839], ["C", 0.5, 1.0, 0.1839], ["C", 0.6667, 0.3333, 0.1839], ["C", 0.8333, 0.6667, 0.1839], ["C", 0.8333, 0.1667, 0.1839], ["Si", 1.0, 0.5, 0.2264], ["Si", 0.1667, 0.8333, 0.2264], ["Si", 0.0, 0.0, 0.2264], ["Si", 0.1667, 0.3333, 0.2264], ["Si", 0.3333, 0.6667, 0.2264], ["Si", 0.3333, 0.1667, 0.2264], ["Si", 0.5, 0.5, 0.2264], ["Si", 0.6667, 0.8333, 0.2264], ["Si", 0.5, 1.0, 0.2264], ["Si", 0.6667, 0.3333, 0.2264], ["Si", 0.8333, 0.6667, 0.2264], ["Si", 0.8333, 0.1667, 0.2264], ["C", 0.1667, 0.6667, 0.2406], ["C", 0.3333, 0.0, 0.2406], ["C", 0.1667, 0.1667, 0.2406], ["C", 0.3333, 0.5, 0.2406], ["C", 0.5, 0.8333, 0.2406], ["C", 0.5, 0.3333, 0.2406], ["C", 0.6667, 0.6667, 0.2406], ["C", 0.8333, 0.0, 0.2406], ["C", 0.6667, 0.1667, 0.2406], ["C", 0.8333, 0.5, 0.2406], ["C", 0.0, 0.8333, 0.2406], ["C", 0.0, 0.3333, 0.2406], ["H", 0.1667, 0.6667, 0.2647], ["H", 0.3333, 0.0, 0.2647], ["H", 0.1667, 0.1667, 0.2647], ["H", 0.3333, 0.5, 0.2647], ["H", 0.5, 0.8333, 0.2647], ["H", 0.5, 0.3333, 0.2647], ["H", 0.6667, 0.6667, 0.2647], ["H", 0.8333, 0.0, 0.2647], ["H", 0.6667, 0.1667, 0.2647], ["H", 0.8333, 0.5, 0.2647], ["H", 0.0, 0.8333, 0.2647], ["H", 0.0, 0.3333, 0.2647], ["Sm", 0.4507, 0.605, 0.811], ["O", 0.8201, 0.6505, 0.6561], ["O", 0.7071, 0.7277, 0.8098], ["Sm", 0.4478, 0.1872, 0.8111], ["O", 0.4731, 0.829, 0.9109], ["O", 0.9649, 0.7645, 0.7342], ["Sm", 0.6921, 0.3225, 0.8722], ["Sm", 0.7192, 0.0135, 0.6868], ["O", 0.205, 0.528, 0.9109], ["Sm", 0.2275, 0.704, 0.6806], ["O", 0.8421, 0.4627, 0.9112], ["O", 0.9339, 0.1344, 0.9144], ["O", 0.5172, 0.5037, 0.9623], ["O", 0.2216, 0.9849, 0.8114], ["O", 0.4695, 0.402, 0.8023], ["O", 0.9793, 0.5922, 0.8007], ["O", 0.1983, 0.2341, 0.7485], ["O", 0.7041, 0.3023, 0.8178], ["O", 0.9571, 0.1747, 0.7108], ["O", 0.4617, 0.8338, 0.8108], ["Sm", 0.9745, 0.3659, 0.9286], ["O", 0.5964, 0.5642, 0.7146], ["O", 0.6556, 0.3205, 0.6525], ["O", 0.3441, 0.6744, 0.9636], ["O", 0.446, 0.1614, 0.762], ["Sm", 0.452, 0.8369, 0.755], ["Sm", 0.4268, 0.0853, 0.6864], ["Sm", 0.7206, 0.7267, 0.8655], ["O", 0.7061, 0.4832, 0.7607], ["Sm", 0.2027, 0.9964, 0.865], ["O", 0.6349, 0.1228, 0.9006], ["Sm", 0.1655, 0.1851, 0.9301], ["O", 0.5082, 0.0064, 0.9625], ["O", 0.0109, 0.017, 0.6553], ["Sm", 0.6842, 0.2428, 0.7504], ["O", 0.6711, 0.0281, 0.7637], ["Sm", 0.2452, 0.7377, 0.929], ["O", 0.2499, 0.813, 0.8639], ["Sm", 0.9443, 0.1146, 0.8663], ["O", 0.0218, 0.5216, 0.9631], ["O", 0.4632, 0.2941, 0.7044], ["Sm", 0.2121, 0.7548, 0.8145], ["O", 0.3532, 0.6567, 0.6514], ["Sm", 0.4891, 0.6459, 0.9307], ["O", 0.5044, 0.993, 0.6526], ["Sm", 0.4977, 0.9273, 0.8658], ["Sm", 0.1624, 0.9711, 0.7573], ["O", 0.4686, 0.6144, 0.8627], ["O", 0.8305, 0.1926, 0.964], ["O", 0.7646, 0.845, 0.7057], ["O", 0.6561, 0.826, 0.9622], ["Sm", 0.4582, 0.3873, 0.7501], ["Sm", 0.459, 0.1367, 0.9307], ["O", 0.9615, 0.9009, 0.8782], ["Sm", 0.9901, 0.5804, 0.7483], ["O", 0.7108, 0.6829, 0.9141], ["O", 0.968, 0.3364, 0.8641], ["Sm", 0.1881, 0.2, 0.6866], ["Sm", 0.2296, 0.4567, 0.8678], ["O", 0.8395, 0.6642, 0.9636], ["O", 0.3289, 0.1824, 0.963], ["O", 0.186, 0.2288, 0.8769], ["O", 0.9426, 0.1612, 0.8091], ["O", 0.2249, 0.7954, 0.763], ["O", 0.9188, 0.9678, 0.7657], ["Sm", 0.9425, 0.3605, 0.687], ["O", 0.3271, 0.1666, 0.6529], ["O", 0.8373, 0.1787, 0.6526], ["O", 0.1603, 0.8371, 0.655], ["O", 0.1536, 0.3321, 0.9617], ["O", 0.6674, 0.8424, 0.6514], ["O", 0.7165, 0.9462, 0.8541], ["Zr", 0.9905, 0.1775, 0.756], ["O", 0.8146, 0.4467, 0.7097], ["Sm", 0.745, 0.5318, 0.8087], ["O", 0.6411, 0.1467, 0.7072], ["Sm", 0.9691, 0.8363, 0.9301], ["O", 0.9267, 0.3365, 0.7627], ["O", 0.2199, 0.0004, 0.914], ["Sm", 0.9668, 0.838, 0.6858], ["O", 0.0049, 0.0017, 0.9616], ["O", 0.1619, 0.3369, 0.6546], ["O", 0.0258, 0.5236, 0.6527], ["Sm", 0.6997, 0.0144, 0.9336], ["Sm", 0.9581, 0.3748, 0.815], ["O", 0.4989, 0.6589, 0.762], ["Zr", 0.655, 0.4505, 0.6853], ["O", 0.1934, 0.0059, 0.7075], ["Sm", 0.5306, 0.6784, 0.6834], ["O", 0.1505, 0.8245, 0.9616], ["O", 0.2091, 0.5294, 0.8211], ["O", 0.7352, 0.5368, 0.8567], ["O", 0.4455, 0.817, 0.7056], ["O", 0.453, 0.1182, 0.8575], ["Sm", 0.7391, 0.9535, 0.8036], ["O", 0.5427, 0.3428, 0.9072], ["Sm", 0.7481, 0.7348, 0.7479], ["Zr", 0.6961, 0.4912, 0.9338], ["O", 0.1129, 0.5433, 0.7135], ["O", 0.5165, 0.501, 0.6539], ["O", 0.6494, 0.3254, 0.9636]]}, "structure_after_r2scan": {"lattice_angstrom": [[9.228, 5.328, 0.0], [-9.228, 5.328, 0.0], [0.0, 0.0, 44.477]], "sites_fractional": [["Si", 0.0038, 0.5048, 0.615], ["Si", 0.1659, 0.8367, 0.6162], ["Si", 0.0006, 0.0046, 0.6169], ["Si", 0.1653, 0.3359, 0.6168], ["Si", 0.3379, 0.665, 0.6136], ["Si", 0.3323, 0.1667, 0.6154], ["Si", 0.5006, 0.4967, 0.6158], ["Si", 0.6674, 0.8333, 0.6139], ["Si", 0.5018, 0.9973, 0.6148], ["Si", 0.6656, 0.328, 0.6146], ["Si", 0.8274, 0.6599, 0.6169], ["Si", 0.8342, 0.1684, 0.6143], ["C", 0.1707, 0.6711, 0.6018], ["C", 0.3337, 0.0002, 0.602], ["C", 0.1661, 0.1685, 0.6022], ["C", 0.3341, 0.4967, 0.6015], ["C", 0.5012, 0.8323, 0.6003], ["C", 0.5003, 0.3316, 0.6015], ["C", 0.6659, 0.6645, 0.6017], ["C", 0.8349, 0.0012, 0.6015], ["C", 0.6664, 0.1644, 0.6007], ["C", 0.8331, 0.4985, 0.602], ["C", 0.9959, 0.8322, 0.6036], ["C", 0.0011, 0.3364, 0.6015], ["Si", 0.1676, 0.6679, 0.5594], ["Si", 0.3333, 0.9998, 0.5596], ["Si", 0.1662, 0.1671, 0.5598], ["Si", 0.3334, 0.4987, 0.5593], ["Si", 0.5002, 0.8333, 0.5587], ["Si", 0.4998, 0.333, 0.5594], ["Si", 0.6665, 0.6659, 0.5594], ["Si", 0.834, 0.0003, 0.5593], ["Si", 0.6665, 0.1662, 0.559], ["Si", 0.8332, 0.4997, 0.5595], ["Si", 0.9987, 0.833, 0.5602], ["Si", 0.0004, 0.3339, 0.5594], ["C", 0.1667, 0.5, 0.5455], ["C", 0.3333, 0.8333, 0.5455], ["C", 0.1667, 1.0, 0.5455], ["C", 0.3333, 0.3333, 0.5455], ["C", 0.5, 0.6667, 0.5455], ["C", 0.5, 0.1667, 0.5455], ["C", 0.6667, 0.5, 0.5455], ["C", 0.8333, 0.8333, 0.5455], ["C", 0.6667, 1.0, 0.5455], ["C", 0.8333, 0.3333, 0.5455], ["C", 0.0, 0.6667, 0.5455], ["C", 0.0, 0.1667, 0.5455], ["Si", 0.1667, 0.5, 0.5029], ["Si", 0.3333, 0.8333, 0.5029], ["Si", 0.1667, 1.0, 0.5029], ["Si", 0.3333, 0.3333, 0.5029], ["Si", 0.5, 0.6667, 0.5029], ["Si", 0.5, 0.1667, 0.5029], ["Si", 0.6667, 0.5, 0.5029], ["Si", 0.8333, 0.8333, 0.5029], ["Si", 0.6667, 1.0, 0.5029], ["Si", 0.8333, 0.3333, 0.5029], ["Si", 0.0, 0.6667, 0.5029], ["Si", 0.0, 0.1667, 0.5029], ["C", 0.1667, 0.6667, 0.4887], ["C", 0.3333, 0.0, 0.4887], ["C", 0.1667, 0.1667, 0.4887], ["C", 0.3333, 0.5, 0.4887], ["C", 0.5, 0.8333, 0.4887], ["C", 0.5, 0.3333, 0.4887], ["C", 0.6667, 0.6667, 0.4887], ["C", 0.8333, 0.0, 0.4887], ["C", 0.6667, 0.1667, 0.4887], ["C", 0.8333, 0.5, 0.4887], ["C", 0.0, 0.8333, 0.4887], ["C", 0.0, 0.3333, 0.4887], ["Si", 0.1667, 0.6667, 0.4463], ["Si", 0.3333, 0.0, 0.4463], ["Si", 0.1667, 0.1667, 0.4463], ["Si", 0.3333, 0.5, 0.4463], ["Si", 0.5, 0.8333, 0.4463], ["Si", 0.5, 0.3333, 0.4463], ["Si", 0.6667, 0.6667, 0.4463], ["Si", 0.8333, 0.0, 0.4463], ["Si", 0.6667, 0.1667, 0.4463], ["Si", 0.8333, 0.5, 0.4463], ["Si", 0.0, 0.8333, 0.4463], ["Si", 0.0, 0.3333, 0.4463], ["C", 1.0, 0.5, 0.4323], ["C", 0.1667, 0.8333, 0.4323], ["C", 0.0, 0.0, 0.4323], ["C", 0.1667, 0.3333, 0.4323], ["C", 0.3333, 0.6667, 0.4323], ["C", 0.3333, 0.1667, 0.4323], ["C", 0.5, 0.5, 0.4323], ["C", 0.6667, 0.8333, 0.4323], ["C", 0.5, 1.0, 0.4323], ["C", 0.6667, 0.3333, 0.4323], ["C", 0.8333, 0.6667, 0.4323], ["C", 0.8333, 0.1667, 0.4323], ["Si", 1.0, 0.5, 0.3897], ["Si", 0.1667, 0.8333, 0.3897], ["Si", 0.0, 0.0, 0.3897], ["Si", 0.1667, 0.3333, 0.3897], ["Si", 0.3333, 0.6667, 0.3897], ["Si", 0.3333, 0.1667, 0.3897], ["Si", 0.5, 0.5, 0.3897], ["Si", 0.6667, 0.8333, 0.3897], ["Si", 0.5, 1.0, 0.3897], ["Si", 0.6667, 0.3333, 0.3897], ["Si", 0.8333, 0.6667, 0.3897], ["Si", 0.8333, 0.1667, 0.3897], ["C", 0.1667, 0.6667, 0.3755], ["C", 0.3333, 0.0, 0.3755], ["C", 0.1667, 0.1667, 0.3755], ["C", 0.3333, 0.5, 0.3755], ["C", 0.5, 0.8333, 0.3755], ["C", 0.5, 0.3333, 0.3755], ["C", 0.6667, 0.6667, 0.3755], ["C", 0.8333, 0.0, 0.3755], ["C", 0.6667, 0.1667, 0.3755], ["C", 0.8333, 0.5, 0.3755], ["C", 0.0, 0.8333, 0.3755], ["C", 0.0, 0.3333, 0.3755], ["H", 0.1667, 0.6667, 0.3515], ["H", 0.3333, 0.0, 0.3515], ["H", 0.1667, 0.1667, 0.3515], ["H", 0.3333, 0.5, 0.3515], ["H", 0.5, 0.8333, 0.3515], ["H", 0.5, 0.3333, 0.3515], ["H", 0.6667, 0.6667, 0.3515], ["H", 0.8333, 0.0, 0.3515], ["H", 0.6667, 0.1667, 0.3515], ["H", 0.8333, 0.5, 0.3515], ["H", 0.0, 0.8333, 0.3515], ["H", 0.0, 0.3333, 0.3515], ["Si", 0.0042, 0.5051, 0.9998], ["Si", 0.163, 0.8324, 0.0002], ["Si", 0.9988, 0.0011, 0.0004], ["Si", 0.1647, 0.3351, 0.9998], ["Si", 0.3327, 0.6684, 0.0014], ["Si", 0.3321, 0.1674, 0.0008], ["Si", 0.5009, 0.4969, 0.0006], ["Si", 0.6616, 0.8266, 0.001], ["Si", 0.5018, 0.9991, 0.0011], ["Si", 0.6644, 0.3298, 0.0012], ["Si", 0.8327, 0.6642, 0.0017], ["Si", 0.8336, 0.1722, 0.0015], ["C", 0.1672, 0.6693, 0.015], ["C", 0.3325, 0.9994, 0.0136], ["C", 0.165, 0.1676, 0.0141], ["C", 0.334, 0.5001, 0.0137], ["C", 0.4996, 0.8326, 0.0153], ["C", 0.4991, 0.3317, 0.015], ["C", 0.6661, 0.6639, 0.015], ["C", 0.8307, 0.9997, 0.0133], ["C", 0.6657, 0.1663, 0.0154], ["C", 0.8333, 0.4978, 0.0142], ["C", 0.9981, 0.834, 0.0144], ["C", 0.0012, 0.3368, 0.0146], ["Si", 0.1667, 0.6671, 0.0569], ["Si", 0.3331, 0.9996, 0.0564], ["Si", 0.1662, 0.1668, 0.0565], ["Si", 0.3334, 0.4997, 0.0564], ["Si", 0.4999, 0.8332, 0.0571], ["Si", 0.4998, 0.333, 0.0569], ["Si", 0.6663, 0.666, 0.057], ["Si", 0.8327, 0.9997, 0.0564], ["Si", 0.6664, 0.1667, 0.0572], ["Si", 0.8334, 0.4992, 0.0566], ["Si", 0.9997, 0.8336, 0.0567], ["Si", 0.0004, 0.3343, 0.0567], ["C", 0.1667, 0.5, 0.0706], ["C", 0.3333, 0.8333, 0.0706], ["C", 0.1667, 1.0, 0.0706], ["C", 0.3333, 0.3333, 0.0706], ["C", 0.5, 0.6667, 0.0706], ["C", 0.5, 0.1667, 0.0706], ["C", 0.6667, 0.5, 0.0706], ["C", 0.8333, 0.8333, 0.0706], ["C", 0.6667, 1.0, 0.0706], ["C", 0.8333, 0.3333, 0.0706], ["C", 0.0, 0.6667, 0.0706], ["C", 0.0, 0.1667, 0.0706], ["Si", 0.1667, 0.5, 0.1132], ["Si", 0.3333, 0.8333, 0.1132], ["Si", 0.1667, 1.0, 0.1132], ["Si", 0.3333, 0.3333, 0.1132], ["Si", 0.5, 0.6667, 0.1132], ["Si", 0.5, 0.1667, 0.1132], ["Si", 0.6667, 0.5, 0.1132], ["Si", 0.8333, 0.8333, 0.1132], ["Si", 0.6667, 1.0, 0.1132], ["Si", 0.8333, 0.3333, 0.1132], ["Si", 0.0, 0.6667, 0.1132], ["Si", 0.0, 0.1667, 0.1132], ["C", 0.1667, 0.6667, 0.1274], ["C", 0.3333, 0.0, 0.1274], ["C", 0.1667, 0.1667, 0.1274], ["C", 0.3333, 0.5, 0.1274], ["C", 0.5, 0.8333, 0.1274], ["C", 0.5, 0.3333, 0.1274], ["C", 0.6667, 0.6667, 0.1274], ["C", 0.8333, 0.0, 0.1274], ["C", 0.6667, 0.1667, 0.1274], ["C", 0.8333, 0.5, 0.1274], ["C", 0.0, 0.8333, 0.1274], ["C", 0.0, 0.3333, 0.1274], ["Si", 0.1667, 0.6667, 0.1698], ["Si", 0.3333, 0.0, 0.1698], ["Si", 0.1667, 0.1667, 0.1698], ["Si", 0.3333, 0.5, 0.1698], ["Si", 0.5, 0.8333, 0.1698], ["Si", 0.5, 0.3333, 0.1698], ["Si", 0.6667, 0.6667, 0.1698], ["Si", 0.8333, 0.0, 0.1698], ["Si", 0.6667, 0.1667, 0.1698], ["Si", 0.8333, 0.5, 0.1698], ["Si", 0.0, 0.8333, 0.1698], ["Si", 0.0, 0.3333, 0.1698], ["C", 1.0, 0.5, 0.1839], ["C", 0.1667, 0.8333, 0.1839], ["C", 0.0, 0.0, 0.1839], ["C", 0.1667, 0.3333, 0.1839], ["C", 0.3333, 0.6667, 0.1839], ["C", 0.3333, 0.1667, 0.1839], ["C", 0.5, 0.5, 0.1839], ["C", 0.6667, 0.8333, 0.1839], ["C", 0.5, 1.0, 0.1839], ["C", 0.6667, 0.3333, 0.1839], ["C", 0.8333, 0.6667, 0.1839], ["C", 0.8333, 0.1667, 0.1839], ["Si", 1.0, 0.5, 0.2264], ["Si", 0.1667, 0.8333, 0.2264], ["Si", 0.0, 0.0, 0.2264], ["Si", 0.1667, 0.3333, 0.2264], ["Si", 0.3333, 0.6667, 0.2264], ["Si", 0.3333, 0.1667, 0.2264], ["Si", 0.5, 0.5, 0.2264], ["Si", 0.6667, 0.8333, 0.2264], ["Si", 0.5, 1.0, 0.2264], ["Si", 0.6667, 0.3333, 0.2264], ["Si", 0.8333, 0.6667, 0.2264], ["Si", 0.8333, 0.1667, 0.2264], ["C", 0.1667, 0.6667, 0.2406], ["C", 0.3333, 0.0, 0.2406], ["C", 0.1667, 0.1667, 0.2406], ["C", 0.3333, 0.5, 0.2406], ["C", 0.5, 0.8333, 0.2406], ["C", 0.5, 0.3333, 0.2406], ["C", 0.6667, 0.6667, 0.2406], ["C", 0.8333, 0.0, 0.2406], ["C", 0.6667, 0.1667, 0.2406], ["C", 0.8333, 0.5, 0.2406], ["C", 0.0, 0.8333, 0.2406], ["C", 0.0, 0.3333, 0.2406], ["H", 0.1667, 0.6667, 0.2647], ["H", 0.3333, 0.0, 0.2647], ["H", 0.1667, 0.1667, 0.2647], ["H", 0.3333, 0.5, 0.2647], ["H", 0.5, 0.8333, 0.2647], ["H", 0.5, 0.3333, 0.2647], ["H", 0.6667, 0.6667, 0.2647], ["H", 0.8333, 0.0, 0.2647], ["H", 0.6667, 0.1667, 0.2647], ["H", 0.8333, 0.5, 0.2647], ["H", 0.0, 0.8333, 0.2647], ["H", 0.0, 0.3333, 0.2647], ["Sm", 0.4414, 0.6, 0.8097], ["O", 0.8108, 0.6407, 0.6544], ["O", 0.7007, 0.7249, 0.8077], ["Sm", 0.4434, 0.1808, 0.8116], ["O", 0.4617, 0.831, 0.9133], ["O", 0.9619, 0.7635, 0.7346], ["Sm", 0.695, 0.3179, 0.8729], ["Sm", 0.7126, 0.0089, 0.6856], ["O", 0.2078, 0.5111, 0.9125], ["Sm", 0.2194, 0.7027, 0.6795], ["O", 0.8439, 0.4799, 0.9116], ["O", 0.9422, 0.1283, 0.9151], ["O", 0.5116, 0.4931, 0.9635], ["O", 0.2143, 0.9781, 0.8119], ["O", 0.4599, 0.3958, 0.8023], ["O", 0.974, 0.5905, 0.8003], ["O", 0.1891, 0.2271, 0.7469], ["O", 0.7, 0.2929, 0.8165], ["O", 0.952, 0.1653, 0.7098], ["O", 0.46, 0.8365, 0.8098], ["Sm", 0.9607, 0.3562, 0.9286], ["O", 0.5953, 0.5588, 0.7136], ["O", 0.662, 0.3199, 0.6515], ["O", 0.3345, 0.6744, 0.9648], ["O", 0.4344, 0.1394, 0.7615], ["Sm", 0.4474, 0.8419, 0.7539], ["Sm", 0.42, 0.0744, 0.6858], ["Sm", 0.7127, 0.7226, 0.8667], ["O", 0.6903, 0.4697, 0.7599], ["Sm", 0.1951, 0.9922, 0.8655], ["O", 0.656, 0.129, 0.9029], ["Sm", 0.1757, 0.1903, 0.9311], ["O", 0.5156, 0.002, 0.9645], ["O", 0.0062, 0.0171, 0.6543], ["Sm", 0.68, 0.2466, 0.7496], ["O", 0.6806, 0.0295, 0.7604], ["Sm", 0.2224, 0.7271, 0.9288], ["O", 0.2358, 0.7952, 0.8657], ["Sm", 0.9423, 0.1095, 0.8661], ["O", 0.0213, 0.5218, 0.9633], ["O", 0.4589, 0.2901, 0.7038], ["Sm", 0.2047, 0.7516, 0.8149], ["O", 0.3488, 0.6564, 0.6502], ["Sm", 0.4654, 0.6285, 0.9318], ["O", 0.5074, 0.9897, 0.6512], ["Sm", 0.4896, 0.9105, 0.8664], ["Sm", 0.1554, 0.9722, 0.7572], ["O", 0.4617, 0.6314, 0.8631], ["O", 0.8324, 0.1876, 0.9651], ["O", 0.7572, 0.8392, 0.7058], ["O", 0.6465, 0.8075, 0.9644], ["Sm", 0.4453, 0.3867, 0.7487], ["Sm", 0.4588, 0.1198, 0.9309], ["O", 0.9527, 0.8935, 0.878], ["Sm", 0.9968, 0.5795, 0.7474], ["O", 0.6995, 0.6785, 0.9156], ["O", 0.9602, 0.3369, 0.866], ["Sm", 0.1854, 0.2012, 0.6862], ["Sm", 0.2267, 0.4496, 0.8674], ["O", 0.8312, 0.6561, 0.9648], ["O", 0.331, 0.1735, 0.9641], ["O", 0.1913, 0.2205, 0.8756], ["O", 0.9474, 0.1584, 0.8101], ["O", 0.2173, 0.7881, 0.7623], ["O", 0.9204, 0.9673, 0.7659], ["Sm", 0.9277, 0.3533, 0.6854], ["O", 0.3272, 0.1656, 0.652], ["O", 0.8365, 0.1728, 0.6507], ["O", 0.1596, 0.8427, 0.6534], ["O", 0.1579, 0.3358, 0.963], ["O", 0.6681, 0.8332, 0.6504], ["O", 0.7126, 0.9414, 0.8541], ["Zr", 0.9815, 0.1719, 0.754], ["O", 0.8193, 0.4666, 0.7082], ["Sm", 0.7414, 0.5309, 0.808], ["O", 0.6559, 0.1699, 0.7041], ["Sm", 0.9614, 0.8311, 0.9313], ["O", 0.9261, 0.3328, 0.762], ["O", 0.2134, 0.9821, 0.9149], ["Sm", 0.9578, 0.8307, 0.6843], ["O", 0.0004, 0.0029, 0.9629], ["O", 0.1596, 0.3412, 0.6536], ["O", 0.0201, 0.5252, 0.6515], ["Sm", 0.7065, 0.9998, 0.9356], ["Sm", 0.9523, 0.3691, 0.8147], ["O", 0.4829, 0.6487, 0.7595], ["Zr", 0.6503, 0.4464, 0.6832], ["O", 0.1878, 0.9971, 0.7065], ["Sm", 0.5209, 0.6726, 0.6832], ["O", 0.1472, 0.8253, 0.9635], ["O", 0.2015, 0.5251, 0.8199], ["O", 0.7138, 0.5241, 0.8562], ["O", 0.4469, 0.8362, 0.7038], ["O", 0.4533, 0.1079, 0.8594], ["Sm", 0.737, 0.954, 0.8029], ["O", 0.5344, 0.3373, 0.9083], ["Sm", 0.7438, 0.7302, 0.7484], ["Zr", 0.6863, 0.4866, 0.9354], ["O", 0.1195, 0.5306, 0.713], ["O", 0.5111, 0.4947, 0.653], ["O", 0.6542, 0.3231, 0.964]]}, "definitions": "The barrier for holes is the channel's valence edge less the insulator's, and that for electrons is the insulator's conduction edge less the channel's. By our own rule, the glass's valence edge passes over one filled level for every 20 anions, which in oxides usually puts it 0.2 to 0.7 eV under the highest, and with nitrogen can put it further. Its conduction edge passes over up to as many empty levels that are spread over fewer than ten atoms.", "notes_on_the_results": {"caveats": ["Half or more of this design's stacks partly crystallised, so its mean barriers aren't those of a wholly amorphous insulator."]}, "run_times": ["r²SCAN and HSE06 on the channel's crystal in our DFT code (8 atoms): 8 s on 16 vCPUs (Intel Xeon).", "melt, quench and vibrations of the glass with PET-MAD, 6 runs (97 atoms): 1,424 to 1,512 s each on 4 vCPUs (AMD EPYC).", "r²SCAN relaxation of the glass in our DFT code, 6 runs (97 atoms): 124 to 376 s each on 16 vCPUs (AMD EPYC, Intel Xeon).", "levels of the glass in our DFT code, once with HSE06 and twice with dielectric-dependent PBE0, 6 runs (97 atoms): 243 to 1,049 s each on 16 vCPUs (AMD EPYC, Intel Xeon).", "melt and quench of the insulator on the channel with PET-MAD, 10 runs (269 atoms): 1,135 to 3,112 s each on 16 vCPUs (AMD EPYC).", "r²SCAN relaxation of the stack in our DFT code, 10 runs (365 atoms): 235 to 446 s each on 16 vCPUs (AMD EPYC)."]}